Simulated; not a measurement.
{"formula": "La4SnTe2S", "space_group": "Imma", "property": "orbital make-up of the electronic states", "method": {"name": "r²SCAN+rVV10, with Löwdin's projections of the states", "program": "our DFT code", "known_error": "In our tests on 61 crystals, our DFT code and VASP agreed within 0.05 eV on a centre and 1 point on a share nine times in ten, but another choice of orbitals often changes a share by 10 to 60% of itself, and typically moves a centre by 0.1 eV, or by 0.3 for an early metal's d and 0.7 for a metal's p."}, "notes": ["Our DFT code projects the states on free atoms' orbitals, made orthogonal by Löwdin's method, and our own script averages over energy, so counts and shares are approximate.", "A shell's centre is the mean energy of the middle 80% of its filled states, over all its element's atoms, and its marks are the means around their 10% and 90% points. Its count includes its share of the bonds, so a formally empty shell has one too.", "Energies are from the Fermi level, and states are counted down to −12 eV, or −17 for La 5d, Sn 5s, Sn 5p, Te 5s, Te 5p and S 3p. A shell may have gaps between its marks, so its centre is a mean and needn't be a level. Weight in a distant band can pull a mark far out, and the centre too.", "Densities of states are of both spins, and are converged to about 5%, except beside narrow peaks and in dips. Those at the Fermi level are averaged over about 0.1 eV, so beside a steep edge they take in its tail.", "The rest of the states lies in shells that aren't named, such as most elements' outer s, or in no orbital, as between the atoms. Most metals' empty p shells aren't projected on, so their neighbours' counts and shares take in part of that weight.", "The d shell of La is wide enough to take in part of the neighbours' states, so its weight in the filled states and at the Fermi level can be too high.", "The f shell of La is empty in the free atom, so its count is mixed in from other states, and its weight in the filled states and at the Fermi level depends much on the projection.", "These states are calculated without spin–orbit coupling, which would split Sn 5p and Te 5p."], "structure": {"cell": {"a": 8.943, "b": 9.051, "c": 12.716}, "sites": [["La", "8h", 0, 0.0202, 0.7536], ["La", "8i", 0.2443, 0.25, 0.9905], ["Sn", "4a", 0, 0, 0], ["Te", "4b", 0, 0, 0.5], ["Te", "4c", 0.25, 0.25, 0.25], ["S", "4d", 0.25, 0.25, 0.75]], "relaxed_in": "r²SCAN+rVV10", "starting_structure": "a calculated one from the Alexandria database"}, "values": {"filled_shells": {"La 5d": {"electrons_per_atom": 2.1, "centre_eV": -2.75, "lower_mark_eV": null, "upper_mark_eV": -0.4}, "La 4f": {"electrons_per_atom": 0.2, "centre_eV": -1.97, "lower_mark_eV": -4.4, "upper_mark_eV": -0.2}, "Sn 5s": {"electrons_per_atom": 1.3, "centre_eV": -6.99, "lower_mark_eV": -7.1, "upper_mark_eV": -6.0}, "Sn 5p": {"electrons_per_atom": 3.0, "centre_eV": -1.45, "lower_mark_eV": -2.4, "upper_mark_eV": -0.9}, "Te 5s": {"electrons_per_atom": 1.6, "centre_eV": -11.95, "lower_mark_eV": -12.1, "upper_mark_eV": -11.8}, "Te 5p": {"electrons_per_atom": 4.4, "centre_eV": -3.69, "lower_mark_eV": -4.5, "upper_mark_eV": -2.9}, "S 3p": {"electrons_per_atom": 4.6, "centre_eV": -4.43, "lower_mark_eV": -4.9, "upper_mark_eV": -3.6}}, "states_at_the_fermi_level_per_eV_per_atom": 0.45, "mean_states_per_eV_per_atom_in_ranges_from_the_fermi_level": {"−1.5 to 0 eV": 0.46, "−0.3 to 0 eV": 0.43, "0 to 0.3 eV": 0.45, "0 to 1.5 eV": 1.23}, "shares_at_the_fermi_level_percent": {"La 5d": 72, "La 4f": 13, "Sn 5p": 5, "Te 5p": 4, "S 3p": 1, "the rest": 5}, "states_at_the_fermi_level_per_eV_per_atom_of_its_element": {"La 5d": 0.64, "La 4f": 0.12, "Sn 5s": 0.002, "Sn 5p": 0.17, "Te 5s": 0.003, "Te 5p": 0.072, "S 3p": 0.036}}, "ground_state": {"method": "r²SCAN+rVV10", "program": "our DFT code", "energy_above_hull_meV_per_atom": 49, "magnetic_order": "none"}, "notes_on_the_results": {"notes": ["Part of La 5d lies far down, among the s bands, which pull its lower mark down to −7.6 eV, so that isn't given as a value.", "Within 1.5 eV of the Fermi level the density of states, per eV and atom and averaged over about 0.1 eV, is highest (6.76) at the upper end of that range. Within 1.5 eV of the Fermi level it is lowest (0.14) at −0.75 eV."]}, "run_times": {"this_property": ["Our DFT code, r²SCAN+rVV10 single point with density of states (16 atoms, 5×5×5 k-mesh, 9×9×9 k-mesh for the density of states): 1.8 min on 16 vCPUs (Intel Xeon)."]}}